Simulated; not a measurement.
{"formula": "CoNi2Al3", "space_group": "P4/mmm", "property": "orbital make-up of the electronic states", "method": {"name": "r²SCAN, with Löwdin's projections of the states", "program": "our DFT code", "known_error": "In our tests on 61 crystals, our DFT code and VASP agreed within 0.05 eV on a centre and 1 point on a share nine times in ten, but another choice of orbitals often changes a share by 10 to 60% of itself, and typically moves a centre by 0.1 eV, or by 0.3 for an early metal's d and 0.7 for a metal's p."}, "notes": ["Our DFT code projects the states on free atoms' orbitals, made orthogonal by Löwdin's method, and our own script averages over energy, so counts and shares are approximate.", "A shell's centre is the mean energy of the middle 80% of its filled states, over all its element's atoms, and its marks are the means around their 10% and 90% points. Its count includes its share of the bonds, so a formally empty shell has one too.", "Energies are from the Fermi level, and states are counted down to −12 eV, or −17 for Al 3p. A shell may have gaps between its marks, so its centre is a mean and needn't be a level. Weight in a distant band can pull a mark far out, and the centre too.", "Densities of states are of both spins, and are converged to about 5%, except beside narrow peaks and in dips. Those at the Fermi level are averaged over about 0.1 eV, so beside a steep edge they take in its tail.", "The rest of the states lies in shells that aren't named, such as most elements' outer s, or in no orbital, as between the atoms. Most metals' empty p shells aren't projected on, so their neighbours' counts and shares take in part of that weight.", "The remaining notes are on the crystal's structure and ground state.", "r²SCAN puts the magnetic metals Cr, Fe and Co too low in energy beside many of their compounds, so one that has been made can seem unstable, most of all where that element is among its competing phases.", "r²SCAN can give a metal moments that are too large, or that the real one lacks, and can choose the wrong order."], "values": {"filled_shells": {"Co 3d": {"electrons_per_atom": 8.1, "centre_eV": -1.98, "lower_mark_eV": -4.0, "upper_mark_eV": -0.8}, "Ni 3d": {"electrons_per_atom": 9.0, "centre_eV": -2.48, "lower_mark_eV": -4.2, "upper_mark_eV": -1.2}, "Al 3p": {"electrons_per_atom": 2.4, "centre_eV": -4.51, "lower_mark_eV": -8.5, "upper_mark_eV": -1.3}}, "states_at_the_fermi_level_per_eV_per_atom": 0.34, "mean_states_per_eV_per_atom_in_ranges_from_the_fermi_level": {"−1.5 to 0 eV": 0.69, "−0.3 to 0 eV": 0.39, "0 to 0.3 eV": 0.33, "0 to 1.5 eV": 0.31}, "shares_at_the_fermi_level_percent": {"Ni 3d": 39, "Al 3p": 29, "Co 3d": 19, "the rest": 13}, "states_at_the_fermi_level_per_eV_per_atom_of_its_element": {"Co 3d": 0.4, "Ni 3d": 0.4, "Al 3p": 0.2}}, "structure": {"cell": {"a": 2.881, "c": 8.431}, "sites": [["Co", "1a", 0, 0, 0], ["Ni", "2g", 0, 0, 0.3345], ["Al", "1d", 0.5, 0.5, 0.5], ["Al", "2h", 0.5, 0.5, 0.1632]], "relaxed_in": "r²SCAN", "starting_structure": "a calculated one from the Alexandria database"}, "ground_state": {"method": "r²SCAN", "program": "our DFT code", "energy_above_hull_meV_per_atom": 7, "magnetic_order": "ferromagnetic"}, "notes_on_the_results": {"notes": ["Within 1.5 eV of the Fermi level the density of states, per eV and atom and averaged over about 0.1 eV, is highest (1.41) at the lower end of that range. Within 1.5 eV of the Fermi level it is lowest (0.21) at +0.95 eV."]}, "run_times": {"this_property": ["Our DFT code, r²SCAN single point with density of states (6 atoms, 720 k-points, 4,232-point k-mesh for the density of states, spin-polarised): 15 s on 16 vCPUs (AMD EPYC)."]}}